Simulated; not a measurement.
{"material": "amorphous SiO₂/largely crystalline HfO₂ with an oxide layer of 50% Al and 50% Dy", "family": "dipole layers between amorphous silica and largely crystalline hafnia", "design": {"dopant": "Al", "codopant": "Dy", "share": 50}, "added_cations_1e14_per_cm2": {"Al": 3.63, "Dy": 3.63}, "method": "Learned potentials made this structure. NEP89 quenched the two films, and PET-MAD relaxed them, and then, with every mass set to 25 u, melted the middle of the stack at 5000 K, held it at 3200 K for 4.5 ps, cooled it to 1400 K in 9 ps and then to 100 K, and relaxed it. r²SCAN in our DFT code at 500 eV (PAW, Γ point, dipole correction) then relaxed it for up to 12 steps, towards 0.12 eV/Å. Atoms tagged 0 stayed where the potentials put them, and those tagged 2 moved as one body. The undoped stacks' and crystalline oxides' values were calculated beforehand in our DFT code, with the same PAW files. A threshold shift is the vacuum step of a blank, which is the same stack with a layer of HfO₂, less this stack's. The learned potential is poor for open 4f shells, so it melted Y in place of Dy, and only the DFT relaxation tells the two apart. There Dy is trivalent, with its 4f electrons held in the core, so their levels are left out of the gap.", "check_against_measurements": "This method missed its check: for six elements, differences between mean shifts were 0.32 V off, where 0.25 was allowed and predicting no change gives 0.44. That supports a large change's direction, and not its size. The other quantities are unchecked. Measured with Al alone, in other stacks: +40 mV for each 10¹⁴/cm² (Suarez-Segovia et al., IEEE Electron Device Letters), and +0.12 V for 0.56 nm of its oxide (Zheng et al., IEEE Transactions on Electron Devices, 2022). Measured with Dy alone, in other stacks: about −0.25 V from a 1 nm cap, of which an unknown share reached the interface (Van Elshocht et al., Journal of Vacuum Science and Technology B 27, 209, 2009).", "limits": "There is no silicon channel, gate metal or fixed charge, and the layer was put at the interface by hand. The potentials have no explicit long-range electrostatics. PET-MAD's energies favour large dipoles more than r²SCAN's do, so it probably exaggerates differences between layers. The slab's free faces can set its gap. The melt's height is fixed by an assumed volume for each oxide, which the added thickness mostly repeats.", "note": "This is one small glass. Its step scatters from glass to glass by 0.6 to 1.2 V, depending on the layer, so only the mean of many is a prediction. A state's shares are as our DFT code divides it among the atoms, and another division would give other shares.", "caution": "Some of these results are doubtful; see the notes after them.", "zero_of_the_shifts": "The blank only adds HfO₂ to HfO₂, which should shift nothing, yet its vacuum step lies 0.26 ± 0.05 V from that of the stack with no layer, for an unknown cause. So the zero of these shifts is unsure by about that much, and those from the blank were mostly more negative than the measured ones. This layer's mean shift is negative from the blank and positive from the stack with no layer, so the calculation doesn't show which way it moves a threshold.", "threshold_shift_of_all_cells_V": {"mean": -0.203, "standard_error": 0.077, "cells": 127, "mean_from_the_stack_with_no_layer": 0.067}, "r2SCAN": {"vacuum_step_hafnia_less_silica_eV": -1.113, "slab_gap_eV": 4.332, "highest_filled_state_shares": {"O": 0.95, "Si": 0.0, "Hf": 0.05, "Dy": 0.0, "Al": 0.0}, "lowest_empty_state_shares": {"O": 0.56, "Si": 0.01, "Hf": 0.35, "Dy": 0.04, "Al": 0.04}, "threshold_shift_V": -0.532, "largest_force_left_eV_per_angstrom": 0.096, "dopants": {"Al": {"effective_coordination_number": 4.27, "oxygen_bond_angstrom": 1.813, "share_of_its_oxygens_on_Si": 0.25, "share_of_its_oxygens_on_Hf": 0.75}, "Dy": {"effective_coordination_number": 5.25, "oxygen_bond_angstrom": 2.254, "share_of_its_oxygens_on_Si": 0.33, "share_of_its_oxygens_on_Hf": 0.61}}, "Si_O_Si_bridges": 44, "oxygens_on_one_Si": 8, "O_O_bonds": 0}, "structure_from_the_learned_potentials": {"cell_angstrom": [10.5, 10.5, 29.0], "elements": "O O O O O O Si Si Si O O O Si O Si Si Si Si O O O O O Si O O O Si O O Si O O O Si O O O Si O O Si O O O O O Si Si O Si O O O O O Si O O Si O Si O Si Si Si O O Si O O O O Hf Hf O Hf Hf O O Hf O O O Hf O O O O O O O Hf O Hf O O O O O Hf Hf O O O Hf Hf Hf O Hf O Hf O O O Hf O Hf O O O O O Hf O O O O O Hf O O Hf O Hf O O O Hf O O Hf Hf O O O O O O Dy O Dy Al Al O Dy O Al O Dy O O O Al", "tags": "11001100000011010001100001110101101101101100000100001011100001010101011112222112122221212122212121222122211211112112121221211112221211111111221211111111111111111111", "positions_angstrom": [[9.547, 7.065, 12.585], [3.441, 5.587, 10.737], [2.245, 6.961, 6.008], [9.739, 0.756, 5.221], [1.248, 1.264, 11.058], [5.896, 10.339, 10.58], [4.377, 3.445, 6.789], [8.325, 4.834, 6.569], [2.793, 5.748, 6.936], [3.972, 4.904, 6.157], [1.731, 2.239, 8.859], [9.006, 8.667, 5.549], [5.745, 10.298, 12.178], [4.875, 8.964, 12.598], [6.05, 4.673, 8.797], [4.028, 4.571, 14.463], [5.438, 9.182, 6.625], [8.047, 7.608, 6.346], [8.058, 1.578, 6.992], [3.414, 2.651, 11.139], [3.979, 8.063, 10.299], [2.16, 9.079, 7.758], [0.265, 2.458, 6.798], [9.608, 6.411, 8.58], [4.755, 3.789, 8.349], [6.905, 3.799, 9.832], [2.709, 7.398, 12.531], [0.995, 10.146, 11.324], [3.973, 8.956, 5.95], [8.231, 2.554, 11.783], [6.451, 1.424, 6.869], [2.967, 5.248, 15.573], [5.76, 3.378, 12.17], [10.213, 9.863, 7.428], [9.162, 5.753, 11.745], [7.627, 5.213, 11.859], [1.187, 9.284, 5.351], [5.63, 6.113, 9.393], [4.417, 2.543, 12.432], [9.506, 5.06, 7.682], [9.48, 6.008, 10.144], [3.127, 5.843, 12.298], [5.422, 9.258, 8.268], [1.712, 4.614, 7.408], [3.032, 2.526, 6.675], [6.487, 8.022, 6.219], [5.645, 2.652, 6.157], [4.106, 6.588, 9.646], [9.346, 2.083, 6.132], [3.34, 6.514, 8.248], [2.411, 8.58, 6.222], [6.914, 4.845, 7.416], [7.156, 10.354, 12.863], [8.411, 7.38, 7.955], [0.565, 9.461, 9.918], [0.018, 10.093, 12.592], [2.583, 1.704, 10.119], [0.404, 7.352, 8.351], [8.251, 6.157, 5.632], [1.647, 2.975, 7.43], [6.047, 0.08, 6.066], [3.55, 8.554, 11.786], [5.942, 1.275, 8.402], [7.17, 3.698, 11.431], [10.173, 9.781, 5.807], [5.159, 0.096, 9.188], [8.738, 3.546, 5.648], [3.617, 0.588, 9.512], [0.667, 8.96, 8.372], [4.772, 1.002, 12.696], [2.507, 9.753, 11.722], [5.173, 6.95, 15.908], [3.204, 6.948, 17.622], [2.039, 4.347, 22.247], [9.036, 4.341, 22.253], [0.288, 0.206, 21.955], [0.293, 6.93, 23.348], [9.171, 5.172, 18.078], [2.046, 8.241, 15.649], [7.29, 5.456, 21.968], [7.106, 7.891, 19.672], [7.29, 0.207, 21.962], [5.542, 5.787, 23.779], [0.272, 2.927, 21.764], [3.789, 1.678, 23.348], [8.769, 3.845, 16.07], [2.038, 0.538, 23.765], [1.996, 8.857, 19.878], [5.536, 2.975, 23.732], [9.143, 3.921, 19.98], [2.048, 8.23, 23.711], [3.806, 8.18, 21.76], [0.284, 1.679, 23.347], [8.388, 8.707, 15.161], [3.797, 6.932, 23.347], [0.663, 3.267, 14.43], [9.043, 8.228, 23.725], [5.56, 9.482, 20.114], [2.043, 5.791, 23.771], [2.031, 2.977, 23.714], [5.543, 9.592, 22.243], [0.108, 7.911, 19.493], [9.039, 0.532, 23.773], [3.792, 0.207, 21.953], [5.547, 8.229, 23.723], [7.078, 2.795, 19.722], [3.934, 8.527, 16.317], [5.542, 4.342, 22.256], [5.576, 4.096, 20.267], [1.638, 0.16, 18.249], [5.478, 6.833, 20.062], [6.858, 3.577, 16.384], [5.534, 0.532, 23.771], [0.425, 6.517, 17.894], [8.841, 6.704, 19.5], [7.287, 1.678, 23.355], [4.279, 4.302, 17.91], [9.038, 9.592, 22.246], [10.402, 1.038, 19.174], [9.046, 5.785, 23.777], [3.797, 2.928, 21.766], [0.15, 3.668, 17.798], [3.794, 5.454, 21.963], [7.002, 7.904, 16.406], [5.563, 8.208, 18.015], [2.352, 1.812, 19.167], [3.549, 9.797, 17.882], [9.03, 2.976, 23.731], [7.285, 2.925, 21.77], [2.041, 9.596, 22.24], [6.571, 1.679, 16.33], [0.289, 5.453, 21.962], [4.071, 8.114, 19.53], [2.042, 4.192, 20.139], [0.518, 2.905, 19.638], [5.306, 1.869, 19.16], [9.301, 1.373, 14.74], [5.334, 4.46, 15.444], [3.864, 3.289, 19.516], [3.756, 3.101, 13.816], [0.287, 8.178, 21.762], [7.295, 6.932, 23.354], [10.387, 2.501, 16.01], [7.296, 8.177, 21.765], [7.294, 4.084, 18.224], [4.414, 5.585, 13.257], [9.992, 4.529, 12.478], [10.496, 9.317, 18.103], [7.76, 9.195, 17.945], [5.878, 0.135, 18.019], [7.802, 1.102, 18.896], [7.451, 0.216, 14.859], [1.566, 6.644, 16.404], [9.058, 10.347, 18.779], [1.992, 4.928, 12.853], [10.283, 8.264, 14.114], [9.013, 9.226, 20.172], [4.255, 5.628, 16.816], [1.128, 1.037, 16.599], [10.024, 2.101, 12.728], [7.883, 6.278, 16.976], [5.65, 9.596, 15.821], [0.428, 6.219, 15.035], [0.586, 4.932, 13.83]]}, "structure_after_r2SCAN": {"cell_angstrom": [10.5, 10.5, 29.0], "elements": "O O O O O O Si Si Si O O O Si O Si Si Si Si O O O O O Si O O O Si O O Si O O O Si O O O Si O O Si O O O O O Si Si O Si O O O O O Si O O Si O Si O Si Si Si O O Si O O O O Hf Hf O Hf Hf O O Hf O O O Hf O O O O O O O Hf O Hf O O O O O Hf Hf O O O Hf Hf Hf O Hf O Hf O O O Hf O Hf O O O O O Hf O O O O O Hf O O Hf O Hf O O O Hf O O Hf Hf O O O O O O Dy O Dy Al Al O Dy O Al O Dy O O O Al", "tags": "11001100000011010001100001110101101101101100000100001011100001010101011112222112122221212122212121222122211211112112121221211112221211111111221211111111111111111111", "positions_angstrom": [[9.748, 6.84, 12.603], [3.561, 5.574, 10.756], [2.245, 6.961, 6.008], [9.739, 0.756, 5.221], [1.229, 1.182, 11.03], [5.892, 10.347, 10.559], [4.377, 3.445, 6.789], [8.325, 4.834, 6.569], [2.793, 5.748, 6.936], [3.972, 4.904, 6.157], [1.731, 2.239, 8.859], [9.006, 8.667, 5.549], [5.824, 10.26, 12.157], [4.945, 8.933, 12.577], [6.05, 4.673, 8.797], [4.165, 4.401, 14.467], [5.438, 9.182, 6.625], [8.047, 7.608, 6.346], [8.058, 1.578, 6.992], [3.414, 2.546, 11.124], [4.004, 8.056, 10.279], [2.16, 9.079, 7.758], [0.265, 2.458, 6.798], [9.608, 6.411, 8.58], [4.755, 3.789, 8.349], [6.921, 3.813, 9.828], [2.776, 7.373, 12.537], [1.054, 10.059, 11.329], [3.973, 8.956, 5.95], [8.117, 2.47, 11.815], [6.451, 1.424, 6.869], [3.14, 5.002, 15.651], [5.687, 3.43, 12.099], [10.213, 9.863, 7.428], [9.236, 5.612, 11.717], [7.68, 5.153, 11.901], [1.187, 9.284, 5.351], [5.663, 6.134, 9.353], [4.433, 2.477, 12.393], [9.506, 5.06, 7.682], [9.485, 5.963, 10.128], [3.186, 5.805, 12.309], [5.422, 9.258, 8.268], [1.712, 4.614, 7.408], [3.032, 2.526, 6.675], [6.487, 8.022, 6.219], [5.645, 2.652, 6.157], [4.139, 6.584, 9.631], [9.346, 2.083, 6.132], [3.34, 6.514, 8.248], [2.411, 8.58, 6.222], [6.914, 4.845, 7.416], [7.265, 10.236, 12.778], [8.411, 7.38, 7.955], [0.593, 9.41, 9.923], [0.102, 9.909, 12.594], [2.565, 1.642, 10.096], [0.404, 7.352, 8.351], [8.251, 6.157, 5.632], [1.647, 2.975, 7.43], [6.047, 0.08, 6.066], [3.614, 8.527, 11.776], [5.942, 1.275, 8.402], [7.144, 3.675, 11.432], [10.173, 9.781, 5.807], [5.151, 0.093, 9.173], [8.738, 3.546, 5.648], [3.594, 0.544, 9.455], [0.667, 8.96, 8.372], [4.908, 0.983, 12.717], [2.59, 9.744, 11.705], [5.451, 6.555, 15.87], [3.573, 6.635, 17.681], [2.374, 3.857, 22.13], [9.371, 3.85, 22.137], [0.622, -0.285, 21.839], [0.628, 6.44, 23.232], [9.438, 4.762, 18.017], [2.322, 7.862, 15.644], [7.626, 4.966, 21.852], [7.443, 7.46, 19.546], [7.626, -0.284, 21.846], [5.877, 5.296, 23.663], [0.607, 2.437, 21.648], [4.124, 1.187, 23.232], [8.995, 3.558, 15.925], [2.372, 0.047, 23.649], [2.315, 8.446, 19.785], [5.871, 2.485, 23.616], [9.452, 3.477, 19.878], [2.383, 7.74, 23.595], [4.142, 7.689, 21.643], [0.619, 1.188, 23.231], [8.665, 8.389, 15.078], [4.132, 6.442, 23.231], [0.779, 3.021, 14.247], [9.378, 7.737, 23.609], [5.927, 9.038, 20.01], [2.378, 5.3, 23.655], [2.366, 2.487, 23.598], [5.878, 9.102, 22.127], [0.453, 7.498, 19.376], [9.374, 0.042, 23.656], [4.127, -0.284, 21.837], [5.882, 7.738, 23.606], [7.393, 2.354, 19.612], [4.234, 8.159, 16.262], [5.877, 3.851, 22.139], [5.902, 3.65, 20.151], [1.918, -0.231, 18.05], [5.824, 6.393, 19.878], [7.091, 3.253, 16.27], [5.869, 0.042, 23.654], [0.75, 6.086, 17.798], [9.196, 6.271, 19.428], [7.622, 1.188, 23.239], [4.587, 3.9, 17.838], [9.373, 9.101, 22.13], [10.735, 0.588, 19.084], [9.381, 5.295, 23.66], [4.132, 2.438, 21.65], [0.391, 3.253, 17.676], [4.13, 4.964, 21.847], [7.284, 7.527, 16.308], [5.869, 7.881, 17.888], [2.644, 1.412, 18.968], [3.853, 9.472, 17.77], [9.365, 2.485, 23.614], [7.62, 2.435, 21.654], [2.376, 9.106, 22.123], [6.841, 1.355, 16.239], [0.624, 4.963, 21.846], [4.397, 7.693, 19.428], [2.356, 3.731, 20.03], [0.83, 2.463, 19.511], [5.617, 1.419, 19.099], [9.451, 1.123, 14.637], [5.501, 4.117, 15.352], [4.179, 2.832, 19.417], [3.731, 3.012, 13.76], [0.622, 7.688, 21.646], [7.63, 6.442, 23.238], [10.618, 2.191, 15.86], [7.632, 7.686, 21.648], [7.604, 3.64, 18.112], [4.42, 5.531, 13.333], [10.03, 4.307, 12.35], [10.813, 8.888, 17.953], [8.086, 8.783, 17.834], [6.2, -0.275, 17.928], [8.138, 0.681, 18.756], [7.682, -0.14, 14.787], [1.784, 6.249, 16.282], [9.384, 9.915, 18.659], [2.006, 4.887, 12.718], [10.578, 8.024, 14.099], [9.354, 8.79, 20.047], [4.523, 5.303, 16.859], [1.336, 0.685, 16.428], [9.972, 1.937, 12.632], [8.113, 5.921, 16.99], [5.936, 9.222, 15.719], [0.586, 5.933, 14.963], [0.633, 4.703, 13.699]]}, "notes_on_the_results": {"known_limit": "Where our DFT code holds a lanthanide's 4f shell in the core, it uses pslibrary's PAW files with an added f projector. That projector was set by agreement with VASP, so a repeat in VASP isn't wholly independent. "}, "run_times": ["melt and quench of 2 cells with the learned potential PET-MAD, 64 runs (164 atoms): 2,225 to 6,183 s each on 4 vCPUs (AMD EPYC, Intel Xeon).", "r²SCAN relaxation in our DFT code, 128 runs (164 atoms): 113 to 864 s each on 16 vCPUs (AMD EPYC, Intel Xeon).", "HSE06 single point in our DFT code, 4 runs (164 atoms): 510 to 821 s each on 16 vCPUs (AMD EPYC, Intel Xeon)."]}